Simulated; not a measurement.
{"formula": "AgMgF6", "space_group": "P-1", "property": "magnetic ordering temperature, exchange couplings and magnons", "method": {"name": "r²SCAN fit to collinear orders' energies, with a classical Monte Carlo", "program": "The DFT code and UppASD 6.0.2", "known_error": "Our tests had too few crystals with such spins to give its error."}, "notes": ["These values belong to the calculated collinear order, which may well not be the real one, and another order would have others.", "The couplings are from the energies of collinear orders, with the relaxed crystal held. 20 runs were made, in cells of up to 32 atoms. The k-meshes have 48 to 108 points.", "The magnons are from linear spin-wave theory without anisotropy.", "The Curie–Weiss temperature is much rougher than an ordering temperature, and can have the wrong sign where couplings compete.", "A coupling's neighbours are the number of such pairs that an atom of its first site has, on average.", "With the same couplings, quantum spins S would have mean-field and Curie–Weiss temperatures (S + 1)/S times as large as these classical ones.", "The remaining notes are on the crystal's structure and ground state.", "r²SCAN can choose the wrong magnetic order, or give one to a crystal that really has none."], "caution": "The crystal's structure or ground state is in some doubt; see the notes after the results.", "values": {"neel_temperature_K": 2.0, "mean_field_temperature_K": 2.9, "curie_weiss_temperature_K": -0.88, "model_keeps_the_order": true, "magnon_bandwidth_meV": 2.4, "fastest_magnon_speed_km_per_s": 0.75, "slowest_magnon_speed_km_per_s": 0.24, "mean_spins_with_what_they_induce_μB": {"Ag": 1.0}, "chief_couplings": [{"pair": "Ag–Ag", "distance_Å": 4.93, "neighbours": 2, "spins": "opposed", "J_meV": -0.04}, {"pair": "Ag–Ag", "distance_Å": 4.97, "neighbours": 2, "spins": "opposed", "J_meV": -0.02}, {"pair": "Ag–Ag", "distance_Å": 5.08, "neighbours": 2, "spins": "parallel", "J_meV": 0.11}, {"pair": "Ag–Ag", "distance_Å": 5.36, "neighbours": 2, "spins": "opposed", "J_meV": -0.18}, {"pair": "Ag–Ag", "distance_Å": 5.39, "neighbours": 2, "spins": "parallel", "J_meV": -0.05}, {"pair": "Ag–Ag", "distance_Å": 5.53, "neighbours": 2, "spins": "parallel", "J_meV": 0.07}]}, "structure": {"cell": {"a": 4.933, "b": 4.966, "c": 5.364, "alpha": 64.53, "beta": 62.91, "gamma": 61.71}, "sites": [["Ag", "1a", 0, 0, 0], ["Mg", "1h", 0.5, 0.5, 0.5], ["F", "2i", 0.0934, 0.7613, 0.7493], ["F", "2i", 0.2545, 0.5936, 0.2582], ["F", "2i", 0.3886, 0.1028, 0.7552]], "relaxed_in": "r²SCAN", "starting_structure": "a calculated one from the Alexandria database"}, "ground_state": {"method": "r²SCAN", "program": "dft", "energy_above_hull_meV_per_atom": 32, "magnetic_order": "antiferromagnetic", "kind_of_order_is_decided_in_this_method": false}, "notes_on_the_results": {"notes": ["They are fitted to E = −Σ J e·e over pairs of unit vectors, so a positive J favours parallel spins. There are 7 couplings, out to 7.3 Å, which take in those of longer bonds. Of the couplings, 1 is too small to tell from none, and taken as none. The fit misses the energies by 0.01 meV per spin, where those energies span 0.82 meV per spin. Divalent silver is like divalent copper, for which KCuF₃ came out over four times too warm, and it has hardly been tested here.", "All of one atom's couplings add up to: Ag +0.74 meV. In such a sum each counts as positive where it favours this order. In the model, parallel spins lie 0.48 meV per spin above this order, with the structure held.", "In the model this order is stable against every small turn, so no spiral, canting or other order lies lower.", "The remaining notes are on the crystal's structure and ground state.", "The magnetic order is undecided, since the lowest states are too close to rank with confidence.", "The gap depends on the order: in r²SCAN and on the same k-points, another state, with a net moment of 1.0 μB per formula unit, has a gap that is 0.05 eV narrower.", "Without a U, the gap in r²SCAN of a compound with moments on an open d shell can be several times too narrow."]}, "run_times": {"this_property": ["r²SCAN single point, 20 runs (spin-polarised): from 8 s (16 atoms, 96 k-points) to 25 s (32 atoms, 60 k-points) on 16 vCPUs (AMD EPYC), summing to 4.2 min.", "UppASD, classical Heisenberg Monte Carlo temperature scan with the model's ground state and spin waves (2 spins and 12 couplings per cell, supercells of some thousands of spins): 25 s on 16 vCPUs (AMD EPYC).", "Together these used 74 vCPU-minutes."]}}